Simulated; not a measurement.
{"formula": "NiRhPd14", "space_group": "Amm2", "property": "relaxed structure and formation energy", "method": {"name": "r²SCAN", "program": "dft", "known_error": "On magnetic metals in our tests, it missed measured formation enthalpies by 0.08 eV per atom and volumes by 2% on average. Its competing phases and elements may have used any of our builds. Put on one zero, their energies agreed within 0.13 meV per atom in nine of ten, but about one magnetic run in fifty ended in another state."}, "notes": ["A learned potential took the relaxation's first steps, and DFT finished it. No distortion of lower symmetry was looked for, except any that an order of spins or orbitals brings, so the crystal may be unstable against one.", "The hull is built from a list of measured and predicted phases of these elements, in the same method. Most of those were relaxed by a learned potential and then loosely by DFT, which in a few left the potential's cell as it was.", "In our tests the cohesive energies of 22 transition metals missed by 0.4 eV per atom on average, and a compound carries its elements' errors in proportion.", "The states at the Fermi level are averaged over about 0.1 eV.", "A label such as Pd1 counts that element's sites, in the structure's order.", "The formation energy is relative to ferromagnetic fcc Ni, fcc Rh and fcc Pd (ferromagnetic in r²SCAN, unlike the real metal; the moments lower that metal by about 10 meV per Pd atom).", "Our list of phases has no other structure of this formula, so none was compared.", "The calculation leaves out spin–orbit coupling, which is strong on Rh, and can change or remove the moments, and with them the order and any gap.", "r²SCAN can give a metal moments that are too large, or that the real one lacks, and can choose the wrong order."], "values": {"formation_energy_eV_per_atom": 0.028, "energy_above_hull_meV_per_atom": 34, "cohesive_energy_eV_per_atom": 4.19, "band_gap_eV": 0.0, "states_at_fermi_level_per_eV_per_atom": 1.06, "unenhanced_sommerfeld_coefficient_mJ_per_K2_per_mol_of_atoms": 2.49, "density_g_per_cm3": 11.62, "volume_Å3_per_atom": 14.75, "magnetic_order": "ferromagnetic", "kind_of_order_is_decided_in_this_method": true, "net_moment_μB_per_formula_unit": 8.1, "dimensions_of_bonding": 3, "is_polar": true, "nearest_neighbours_Å": {"Ni–Pd": 2.7, "Rh–Pd": 2.71, "Pd–Pd": 2.72}, "neighbours": {"Ni": "10 Pd (4 at 2.70, 2 at 2.73 and 4 at 2.75 Å) and 2 Rh at 2.74 Å [anticuboctahedron]", "Rh": "10 Pd (4 at 2.71, 4 at 2.74 and 2 at 2.76 Å) and 2 Ni at 2.74 Å [anticuboctahedron]", "Pd1, Pd2 and Pd6": "12 Pd at 2.74 to 2.81 Å [anticuboctahedron]", "Pd3": "11 Pd at 2.73 to 2.79 Å and 1 Ni at 2.73 Å [cuboctahedron]", "Pd4": "11 Pd at 2.74 to 2.78 Å and 1 Rh at 2.74 Å [cuboctahedron]", "Pd5": "8 Pd (2 at 2.72, 5 at 2.74 and 1 at 2.75 Å), 2 Rh at 2.74 and 2.76 Å and 2 Ni at 2.75 Å [anticuboctahedron]", "Pd7": "1 Ni at 2.70 Å, 1 Rh at 2.71 Å and 10 Pd at 2.72 to 2.81 Å [cuboctahedron]"}, "lowest_mixture_of_other_formulas": [{"formula": "Pd", "share_of_atoms": 0.688}, {"formula": "NiPd3", "space_group": "P4/mmm", "share_of_atoms": 0.25, "formation_energy_eV_per_atom": -0.023, "structure_is_by_analogy": true}, {"formula": "Rh", "share_of_atoms": 0.062}], "energy_above_that_mixture_meV_per_atom": 34}, "structure": {"cell": {"a": 9.02, "b": 5.489, "c": 9.532}, "sites": [["Ni", "2a", 0, 0, 0], ["Rh", "2a", 0, 0, 0.4987], ["Pd", "2b", 0.5, 0, 0.1652], ["Pd", "2b", 0.5, 0, 0.6652], ["Pd", "4c", 0.2471, 0, 0.8337], ["Pd", "4c", 0.2484, 0, 0.3332], ["Pd", "4d", 0, 0.2492, 0.2502], ["Pd", "4e", 0.5, 0.2494, 0.9157], ["Pd", "8f", 0.2435, 0.2493, 0.0811]], "relaxed_in": "r²SCAN", "before_relaxation": {"source": "a calculated one from the Alexandria database", "space_group": "Amm2", "cell": {"a": 9.124, "b": 5.552, "c": 9.598}, "sites": [["Ni", "2a", 0, 0, 0], ["Rh", "2a", 0, 0, 0.4992], ["Pd", "2b", 0.5, 0, 0.1645], ["Pd", "2b", 0.5, 0, 0.6647], ["Pd", "4c", 0.247, 0, 0.8336], ["Pd", "4c", 0.2487, 0, 0.3331], ["Pd", "4d", 0, 0.2497, 0.2512], ["Pd", "4e", 0.5, 0.2495, 0.9151], ["Pd", "8f", 0.2435, 0.2488, 0.0812]]}}, "run_times": {"relaxation_and_ground_state": ["The learned potential PET-OMat, first guess at the structure, which DFT may not use (16 atoms): 10 s on 4 vCPUs (Intel Xeon).", "r²SCAN single point, 2 runs (16 atoms): 63 s (48 k-points, spin-polarised) and 65 s (180 k-points, light settings) on 4 vCPUs (Intel Xeon).", "r²SCAN single point, 14 runs (spin-polarised): from 25 s (16 atoms, 180 k-points, light settings) to 6.9 min (64 atoms, 48 k-points, light settings) on 16 vCPUs (Intel Xeon), summing to 34 min.", "r²SCAN relaxation, 2 runs (16 atoms, spin-polarised): 46 s (180 k-points, 5 steps) and 2.5 min (1,008 k-points, 4 steps) on 16 vCPUs (Intel Xeon).", "r²SCAN single point, 4 runs (32 atoms, spin-polarised, light settings): from 2.7 min (96 k-points) to 12 min (90 k-points) on 16 vCPUs (Intel Xeon), summing to 22 min.", "r²SCAN single point (32 atoms, 96 k-points, spin-polarised, light settings): 13 min on 32 vCPUs (Intel Xeon).", "r²SCAN single point, with its SCF unconverged (32 atoms, 96 k-points, spin-polarised, light settings): 14 min on 16 vCPUs (Intel Xeon).", "r²SCAN single point with band energies (16 atoms, 1,008 k-points, bands at 188 k-points, spin-polarised): 4.9 min on 16 vCPUs (Intel Xeon).", "Together these used 28 vCPU-hours."]}}